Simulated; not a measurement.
{"step": "SiH2OC(CH3)(CHC(CH3)(O))* → SiHOC(CH3)(CHC(CH3)(O))* + H*", "face": "CoSi₂(110)", "about": "Part of a network of reactions for the thermal atomic layer deposition of CoSi2 on itself. The slab was cut from the crystal at rev-vdW-DF2's lattice (a = 5.349 Å), and is 7.6 Å thick, with its lowest 60% of atoms held and Co and Si outermost. In rev-vdW-DF2 its surface energy is 16% above that of the lowest face that was tried, (111), at chemical potentials midway between those of the film's equilibria with its two neighbouring solids. In rev-vdW-DF2's tests of this slab with Cl, CO and an adatom, a finer k-mesh than the energies' moved an energy of adsorption by up to 0.03 eV (1.8%), a wider cell (where the site was the same) by 0.02 eV (1.3%), and more held layers by 0.03 eV (1.8%), where the percentages are of those energies' mean size.", "method": "Plane-wave PAW DFT in our DFT code. rev-vdW-DF2 made the structures and vibrations, from starts that learned potentials proposed, and r²SCAN+rVV10, optB88-vdW and RPBE are single points on those structures. optB88-vdW is close kin to rev-vdW-DF2, so their agreement shows little, and RPBE has no dispersion, so it binds large fragments too weakly. A star marks what is adsorbed. Each fragment is alone in its cell on a clean face, where a film that grows is crowded and rough. Energies are electronic, with no zero-point energy unless they say so. The slab is Co30Si60, with its lowest 54 atoms held, in a cell of 1.21 nm² by 25 Å, with a dipole correction. Its k-mesh is 2×2 shifted for structures and 3×3 shifted for energies, which are extrapolated from a Gaussian smearing of 0.2 eV. Each energy had a search for lower electronic states. rev-vdW-DF2's also tested for a magnet, and the other methods have spin only where it found one. Wavenumbers are with the slab held still, so by the reduced mass the stretch of a bond to one of its atoms is too low, by up to about half where that atom is much the lighter. Reactants and products are each at their lowest found, and apart, from runs that aren't among those timed here. Atoms count as bonded within 1.22 times the sum of their covalent radii plus 0.1 Å, and hollows of different stacking aren't told apart.", "search": "The learned potential PET-MAD began 18 scans and 40 guesses with the bonds half made, and refined the lowest, which it also tried at 24 other places. Another learned potential climbed from 32 copies of the lowest tops. DFT tried 4 of the lowest paths, and a lower one may exist. Moves between sites and conformers are taken to be faster than the step. One calculator jumped between all these structures, which is the likely cause of any warning on its trajectory's energy.", "known_errors": ["Against 15 barriers of small molecules on Ru, Rh, Ir and NiAl, derived from measurements (three are those of functionals that match molecular beams, one of them RPBE), the mean absolute error was 0.41 eV (46% of the mean size) in rev-vdW-DF2, 0.50 (55%) in r²SCAN+rVV10, 0.35 (39%) in optB88-vdW and 0.16 (18%) in RPBE. On average rev-vdW-DF2 put the 7 from the gas 0.56 eV (77%) too low, the 5 splittings on the surface 0.29 eV (31%) too low and the 3 recombinations 0.28 eV (22%) too high. In rev-vdW-DF2, 29 differences between them of over 0.2 eV (0.87 on average) were 58% off, and 86% had the right sign. So rev-vdW-DF2 missed our pass mark (0.2 eV and 25%, with differences under 50% off and 85% right in sign). RPBE met it. Trends between faces are barely tested. No measured case had a halogen, a precursor or a large ligand, or was on Mo or a silicide.", "A random 162 steps were searched again on PET-MAD alone, about three times as hard and from another seed. In rev-vdW-DF2 its top was over 0.1 eV lower (about 14% of a typical barrier) in 24, and that much higher in 11. Only 10 of the lower ones were converged saddles that lead to the products, and those were at most 0.5 eV lower.", "As a test of the program alone, VASP made r²SCAN+rVV10 single points on the same structures for 1099 steps of smaller fragments without spin. Its barriers differed from our DFT code's by a mean 0.004 eV (0.6% of their mean size), and by at most 0.03."], "outcome": "The top is a saddle that was converged on DFT's forces, with a negative curvature along its mode. DFT relaxations from its two sides gave the structures before and after it. Those could stop at 0.05 eV/Å, so either may be a shelf and no true minimum.", "top_above_the_reactants_eV": {"rev-vdW-DF2": 0.14, "r²SCAN+rVV10": 0.14, "optB88-vdW": 0.16, "RPBE": 0.15, "range": "0.02 eV, 14% of their mean size (0.02 eV without RPBE)"}, "reaction_energy_eV": {"rev-vdW-DF2": 0.14, "r²SCAN+rVV10": 0.12, "optB88-vdW": 0.13, "RPBE": 0.16, "range": "0.04 eV, 29% of their mean size (0.02 eV without RPBE)", "signs": "agree"}, "rates": {"about": "By transition-state theory, at kT/h over the highest in free energy of the top and the two sides, with no tunnelling, diffusion or count of equivalent paths. Where two fragments meet, a constant is per site, and is to be multiplied by both coverages. The adsorbate's atoms vibrate harmonically on a rigid slab, with imaginary modes and those under 50 cm⁻¹ raised to that, which understates the entropy of what is loosely bound.", "°C": [200, 300, 400], "forward": {"rev-vdW-DF2_zero_point_change_to_the_top_eV": -0.06, "rev-vdW-DF2_prefactor_over_the_top_at_300_°C_per_s": "1.2e+13", "log10_rate_constant_per_s": {"rev-vdW-DF2": [11.9, 12.2, 12.4], "r²SCAN+rVV10": [12.1, 12.4, 12.6], "optB88-vdW": [12.0, 12.3, 12.4], "RPBE": [11.7, 12.0, 12.3], "range": [0.4, 0.4, 0.3], "range_without_RPBE": [0.2, 0.2, 0.2]}}, "backward": {"rev-vdW-DF2_zero_point_change_to_the_top_eV": -0.03, "rev-vdW-DF2_prefactor_over_the_top_at_300_°C_per_s": "9.9e+12", "log10_rate_constant_per_s": {"rev-vdW-DF2": [13.0, 13.1, 13.1], "r²SCAN+rVV10": [13.0, 13.1, 13.1], "optB88-vdW": [13.0, 13.1, 13.1], "RPBE": [13.0, 13.1, 13.1], "range": [0.0, 0.0, 0.0], "range_without_RPBE": [0.0, 0.0, 0.0]}}}, "in_rev-vdW-DF2": {"apart": {"SiH2OC(CH3)(CHC(CH3)(O))*": "C to 1 Co (×2); O to 1 Si (×2); C to 1 Si; Si to 1 Co and 2 Si; H to 1 Co", "SiHOC(CH3)(CHC(CH3)(O))*": "C to 1 Co (×2); O to 1 Si (×2); C to 1 Si; Si to 1 Co and 2 Si", "H*": "H to 1 Co and 1 Si"}, "along_the_path": {"before": {"eV_against_the_top_on_the_structures_mesh": -0.15, "parting_Si15–H17_Å": 1.7, "bonded": "C to 1 Co (×2); O to 1 Si (×2); C to 1 Si; Si to 1 Co and 2 Si; H to 1 Co"}, "top": {"eV_against_the_top_on_the_structures_mesh": 0.0, "parting_Si15–H17_Å": 2.38, "bonded": "C to 1 Co (×2); O to 1 Si (×2); C to 1 Si; Si to 1 Co and 2 Si; H to 1 Co"}, "after": {"eV_against_the_top_on_the_structures_mesh": -0.02, "parting_Si15–H17_Å": 2.72, "bonded": "C to 1 Co (×2); O to 1 Si (×2); C to 1 Si; Si to 1 Co and 2 Si; H to 1 Co and 1 Si"}}, "at_the_top": {"bonds_to_the_slab_Å": {"C5–Co(s)": [2.1], "O6–Si(s)": [1.72], "C7–Co(s)": [2.09], "C9–Si(s)": [1.94], "O14–Si(s)": [1.98], "Si15–Co(s)": [2.19], "Si15–Si(s)": [2.36, 2.78], "H17–Co(s)": [1.52]}, "own_bonds_Å": {"C1–C5": 1.5, "C5–O6": 1.42, "C5–C7": 1.43, "C7–C9": 1.51, "C9–C10": 1.51, "C9–O14": 1.5, "O14–Si15": 1.75, "Si15–H16": 1.49}, "bader_charge_e": -1.8, "bader_charges_e": {"C1": 0.04, "C5": 0.38, "O6": -1.29, "C7": -0.14, "C9": -0.19, "C10": 0.03, "O14": -1.4, "Si15": 1.47}, "work_function_eV": {"clean": 5.09, "with_it": 4.36}, "d_band_centre_of_the_bonded_atoms_when_clean_eV": -1.17, "largest_move_of_a_slab_atom_Å": 0.31, "wavenumbers_cm-1": "381i 131 134 146 177 185 206 221 252 260 279 297 326 362 377 403 414 478 495 506 572 627 636 727 779 796 841 895 989 1009 1014 1075 1112 1157 1228 1349 1353 1382 1414 1423 1427 1438 1816 2131 2922 2922 2990 2991 2997 3012 3029", "structure_Å": "C1 0.00 0.00 2.98; H2 -0.11 0.54 3.94; H3 -0.16 -1.07 3.16; H4 1.03 0.15 2.62; C5 -1.00 0.55 2.00; O6 -0.71 1.91 1.70; C7 -2.33 0.03 1.98; H8 -2.47 -0.86 2.60; C9 -3.57 0.85 1.71; C10 -3.91 1.89 2.76; H11 -3.07 2.60 2.85; H12 -4.07 1.41 3.74; H13 -4.82 2.45 2.48; O14 -4.78 -0.03 1.54; Si15 -5.15 -1.73 1.69; H16 -4.99 -2.06 3.14; H17 -7.51 -1.76 1.37; Co(s) -1.41 -0.32 0.14; Si(s) -0.95 2.09 0.01; Si(s) -3.25 1.38 -0.13; Si(s) -5.94 0.31 -0.02; Co(s) -6.65 -1.92 0.12; Si(s) -4.64 -3.27 -0.02"}}, "run_times": ["a search for a fragment's poses with the learned potential PET-MAD (107 atoms): 1,519 s on 16 vCPUs (AMD EPYC).", "a search for a step's saddles with the learned potential PET-MAD (107 atoms): 951 s on 16 vCPUs (Intel Xeon).", "rev-vdW-DF2 search for a saddle and its ends in our DFT code, with the learned potential PET-MAD choosing the steps, 2 runs (107 atoms): 302 to 797 s each on 16 vCPUs (AMD EPYC).", "rev-vdW-DF2 relaxation of a slab in our DFT code (90 atoms): 25 s on 16 vCPUs (AMD EPYC).", "rev-vdW-DF2 single point on a slab in our DFT code, with a search for lower electronic states, 3 runs (90 to 107 atoms): 59 to 908 s each on 16 vCPUs (AMD EPYC, Intel Xeon).", "r²SCAN+rVV10 single point on a slab in our DFT code, with a search for lower electronic states, 2 runs (90 to 107 atoms): 132 to 404 s each on 16 vCPUs (AMD EPYC, Intel Xeon).", "optB88-vdW single point on a slab in our DFT code, with a search for lower electronic states, 2 runs (90 to 107 atoms): 154 to 173 s each on 16 vCPUs (Intel Xeon).", "RPBE single point on a slab in our DFT code, with a search for lower electronic states, 2 runs (90 to 107 atoms): 38 to 72 s each on 16 vCPUs (AMD EPYC, Intel Xeon).", "searches for saddles and their ends with a learned potential, and not DFT (107 atoms): 14 s on one shared H100.", "rev-vdW-DF2 force constants of an adsorbate by finite differences in our DFT code, 3 runs (107 atoms): 343 to 1,081 s each on 16 vCPUs (AMD EPYC, Intel Xeon)."]}